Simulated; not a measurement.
{"formula": "BaMn2AsP", "space_group": "I4mm", "property": "effective masses", "method": {"name": "r²SCAN without spin–orbit coupling or phonons, as the bare bands' conductivity masses, averaged over each edge's carriers at 300 K", "program": "The DFT code and BoltzTraP2 26.3.1", "known_error": "We have no test on magnets, whose masses depend strongly on the functional."}, "notes": ["A carrier's mass is the harmonic mean over directions.", "The distance to the next band is the least at one k-point, among the states within 0.1 eV of the edge.", "The moments are held in their order, which a real crystal may have lost at 300 K. Another order, even of nearly the same energy, can halve or double a heavy mass.", "Coordinates of k are in the reciprocal axes of the conventional cell.", "The remaining notes are on the crystal's structure and ground state.", "r²SCAN can choose the wrong magnetic order, or give one to a crystal that really has none."], "caution": "Some of these results are doubtful; see the notes after them.", "values": {"electron_mass_mₑ": 0.36, "electron_masses_by_direction_mₑ": {"in the ab plane": 0.27, "along c": 1.0}, "electron_density_of_states_mass_mₑ": 0.62, "effective_density_of_conduction_states_at_300_K_per_cm3": 1.2e+19, "conduction_bottom_at": "near k = (0, 0, 0.63)", "distance_to_the_next_conduction_band_of_its_spin_eV": 0.12, "hole_mass_mₑ": 1.1, "hole_masses_by_direction_mₑ": {"in the ab plane": 1.7, "along c": 0.61}, "hole_density_of_states_mass_mₑ": 1.9, "effective_density_of_valence_states_at_300_K_per_cm3": 6.3e+19, "valence_top_at": "near k = (0.04, 0.04, 0)", "distance_to_the_next_valence_band_of_its_spin_eV": 0.05}, "structure": {"cell": {"a": 4.098, "c": 13.288}, "sites": [["Ba", "2a", 0, 0, 0], ["Mn", "4b", 0, 0.5, 0.2435], ["As", "2a", 0, 0, 0.3562], ["P", "2a", 0, 0, 0.6424]], "relaxed_in": "r²SCAN", "starting_structure": "a calculated one from the Open Quantum Materials Database"}, "ground_state": {"method": "r²SCAN", "program": "dft", "energy_above_hull_meV_per_atom": 3, "magnetic_order": "antiferromagnetic"}, "notes_on_the_results": {"notes": ["HSE06 puts the conduction bottom at zone-boundary point k = (0, 0, 1), so the electrons' masses may differ from these.", "The gap of these bands, 0.53 eV, is well under HSE06's, 1.04, but HSE06 can overstate the gaps of such compounds, so either may be the nearer.", "The real crystal may be a metal, without these band edges.", "The remaining notes are on the crystal's structure and ground state.", "Without a U, the gap in r²SCAN of a compound with moments on an open d shell can be several times too narrow."]}, "run_times": {"this_property": ["r²SCAN single point with band energies, 3 runs (5 atoms, 400 k-points, spin-polarised): from 17 s (bands at 2 k-points) to 26 s (bands at 98 k-points) on 4 vCPUs (AMD EPYC), summing to 66 s.", "r²SCAN single point with band energies, 4 runs (5 atoms, 400 k-points, spin-polarised): from 11 s (bands at 247 k-points) to 19 s (bands at 274 k-points) on 16 vCPUs (AMD EPYC), summing to 61 s.", "BoltzTraP2, band interpolation and Boltzmann transport (5 atoms, 10 bands, 610 irreducible k-points): 36 s on 4 vCPUs (AMD EPYC).", "Together these used 23 vCPU-minutes."]}}